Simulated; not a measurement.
{"reaction": "Si(OMe)3(OSiH3) → Si(OMe)2(OSiH3) + OMe", "what": "Loss of OMe from trimethoxy(siloxy)silane as a radical, in the gas", "ligands": {"OMe": "methoxo", "OSiH3": "siloxo"}, "about": "Each species is calculated as one uncharged molecule in vacuum, in its lowest form found, whatever its form in a real solid, liquid or vapour. Molecules are chosen to fill series, and some have never been made.", "series": ["Loss of X from Si(OSiH3)X3 as a radical, in the gas", "Loss of OMe from Si(OMe)3Z as a radical, in the gas"], "method": {"program": "The DFT code, in Gaussian basis sets, with all electrons and scalar relativity (X2C).", "structures": "Shapes, conformers and spins were searched with the learned potential OrbMol-v2. The lowest few of each spin were then relaxed in PBE0-D3(BJ), which also gave the harmonic vibrations. That used x2c-TZVPPall on C and H, and the energies' basis on other atoms.", "energies": "Single points on those structures, each with a search for lower electronic states, in x2c-TZVPPall (quadruple zeta from K on) with added diffuse functions, and with no counterpoise correction. Open shells are unrestricted, and so is a singlet where that lowers it. Each species has the spin that is lowest in ωB97M-V, which is the main method. ωB97M(2) is a double hybrid.", "CCSD(T)": "On restricted Hartree–Fock orbitals, in x2c-TZVPPall, plus MP2's change on going to x2c-QZVPPall with added diffuse functions. Hf to Hg instead have cc-pwCVTZ-PP and cc-pwCVQZ-PP, with core potentials. The valence is correlated, with any shells just under it, and the rest is frozen. It isn't extrapolated to a complete basis.", "thermal_terms": "An ideal gas at 1 bar, of rigid rotors with PBE0-D3(BJ)'s unscaled harmonic vibrations. The entropy of modes under about 100 cm⁻¹ is damped by Grimme's formula. Only one conformer counts, so entropies and free energies of floppy molecules are rough. All the methods share these terms, and the spin–orbit shift.", "charges_and_bond_orders": "Intrinsic charges and spin populations come from the DFT code's own form of intrinsic atomic orbitals, and bond orders are Wiberg–Mayer indices in similar orbitals.", "spin_orbit_coupling": "Only degenerate radicals' first-order lowering is counted, from their PBE0 orbitals, or for a free atom from the DFT code's built-in PBE atom."}, "check_against_measurements": "This reaction counts as unchecked, as the check had too few cases like it. On 36 measured main-group bond enthalpies (nearly all to H, halogens or alkyls, and none of them to Ga or In), ωB97M-V is off by a mean of 10 kJ/mol (3.1%), and passes the marks that were set beforehand.", "check_of_the_search": "Of 139 random reactions that were searched again, with 2.5 times the effort and other random starts, 0 of 263 species and 2 of 32 saddles came out over 4 kJ/mol lower. The largest fall in a barrier was 41 kJ/mol (13%). The reaction enthalpies moved by a mean of 0.1 kJ/mol (0.04%). That leaves out 1 whose repeat hadn't ended.", "products_less_reactants": {"enthalpy_at_298_K_kJ_per_mol": {"ωB97M-V": 520.4, "PBE0-D3(BJ)": 487.6, "r²SCAN-D4": 481.4, "ωB97M(2)": 520.0, "CCSD(T)": 525.7}, "agreement": "The 5 values agree on its sign. They span 44 kJ/mol, or 9% of ωB97M-V's.", "its_parts_kJ_per_mol": {"ωB97M-V electronic energy": 538.2, "spin–orbit shift": -0.8, "PBE0-D3(BJ) zero-point energy": -20.2, "heating to 298 K": 3.2}, "PBE0-D3(BJ)_entropy_at_298_K_J_per_mol_K": 184, "ωB97M-V_Gibbs_energy_at_1_bar_kJ_per_mol": {"298 K": 465, "500 K": 427, "700 K": 388}, "D3(BJ)_dispersion's_part_of_PBE0's_value_kJ_per_mol": 10.7}, "the_broken_bond_in_PBE0-D3(BJ)": {"ligand": "OMe", "distances_Å": {"Si–O": 1.626}, "bond_order": 0.76, "relaxed_force_constant_N_per_m": 489, "ligand's_intrinsic_charge_e": -0.46, "ligand's_Bader_charge_e": -0.82, "electronic_energy_to_part_the_unrelaxed_fragments_kJ_per_mol": 513, "their_relaxation_afterwards_kJ_per_mol": {"the rest": -3, "the ligand": -6}}, "ceilings_on_the_rate": {"method": "A rough ceiling, as no path was searched: the equilibrium constant, times the rate at which the two products would rejoin if every collision of hard spheres 5 Å across did so, and at most kT/h. A barrier to rejoining, a change of spin or the need to line up makes the real rate lower, perhaps by powers of ten. It's the forward rate alone, in the high-pressure limit, so a small molecule at a reactor's pressure can be far slower, and a surface far faster. The rates aren't checked against measurements, and an error of 10 kJ/mol changes one 8-fold at 300 °C. The methods share their entropies, whose error can be tenfold too, and isn't in the spread.", "200 °C": {"log10_of_the_rate_per_s": {"ωB97M-V": -37.8, "PBE0-D3(BJ)": -34.2, "r²SCAN-D4": -33.5, "ωB97M(2)": -37.8, "CCSD(T)": -38.4}, "spread_across_methods_in_powers_of_ten": 4.9, "in_ωB97M-V": {"set_by": "the products' parting", "ΔH_kJ_per_mol": 520, "log10_of_the_prefactor_of_exp(−ΔH/RT)_per_s": 19.6}}, "300 °C": {"log10_of_the_rate_per_s": {"ωB97M-V": -27.8, "PBE0-D3(BJ)": -24.8, "r²SCAN-D4": -24.2, "ωB97M(2)": -27.7, "CCSD(T)": -28.2}, "spread_across_methods_in_powers_of_ten": 4.0, "in_ωB97M-V": {"set_by": "the products' parting", "ΔH_kJ_per_mol": 519, "log10_of_the_prefactor_of_exp(−ΔH/RT)_per_s": 19.6}}, "400 °C": {"log10_of_the_rate_per_s": {"ωB97M-V": -20.7, "PBE0-D3(BJ)": -18.2, "r²SCAN-D4": -17.7, "ωB97M(2)": -20.7, "CCSD(T)": -21.1}, "spread_across_methods_in_powers_of_ten": 3.4, "in_ωB97M-V": {"set_by": "the products' parting", "ΔH_kJ_per_mol": 518, "log10_of_the_prefactor_of_exp(−ΔH/RT)_per_s": 19.5}}}, "species": [{"species": "Si(OMe)3(OSiH3)", "name": "trimethoxy(siloxy)silane", "formula": "C3H12O4Si2", "spin": "singlet", "starts_relaxed": {"by the learned potential": 32, "by DFT, until clearly higher": 3}, "in_PBE0-D3(BJ)": {"bonds_to_the_centre": [{"ligand": "OMe", "count": 3, "distances_Å": {"Si–O": 1.623}, "bond_order": 0.77, "relaxed_force_constant_N_per_m": 500, "ligand's_intrinsic_charge_e": -0.45}, {"ligand": "OSiH3", "count": 1, "distances_Å": {"Si–O": 1.622}, "bond_order": 0.76, "relaxed_force_constant_N_per_m": 496, "ligand's_intrinsic_charge_e": -0.47}], "angles_degrees": {"O–Si–O": [106, 107, 108, 109, 113, 114]}, "centre's_charge_e": {"intrinsic": 1.83, "Bader": 3.28}, "dipole_moment_D": 1.03, "highest_filled_level_eV": -8.24, "orbital_gap_eV": 8.02, "zero_point_energy_kJ_per_mol": 418.5, "entropy_at_298_K_J_per_mol_K": 504, "strongest_harmonic_infrared_bands_[cm⁻¹,km/mol]": [[975, 407], [1106, 480], [1152, 571], [1220, 317], [2228, 331]], "atoms_Å": "Si 0.000 0.000 0.000; C 2.340 0.120 -1.296; O 1.415 -0.606 -0.514; H 3.177 -0.539 -1.528; H 2.714 0.991 -0.753; H 1.889 0.457 -2.234; C -0.706 2.291 1.207; O 0.292 1.397 0.765; H -1.295 1.853 2.018; H -1.378 2.568 0.392; H -0.213 3.189 1.581; C -1.670 -0.661 -1.986; O -1.042 0.331 -1.204; H -2.258 -1.341 -1.364; H -2.336 -0.166 -2.692; H -0.937 -1.247 -2.549; Si -0.166 -2.440 1.827; O -0.648 -1.133 0.962; H 1.033 -2.122 2.642; H 0.142 -3.573 0.919; H -1.286 -2.819 2.721"}}, {"species": "Si(OMe)2(OSiH3)", "name": "dimethoxo(siloxo)silicon", "formula": "C2H9O3Si2", "spin": "doublet", "⟨S²⟩_in_ωB97M-V": 0.751, "starts_relaxed": {"by the learned potential": 32, "by DFT, until clearly higher": 3}, "in_PBE0-D3(BJ)": {"bonds_to_the_centre": [{"ligand": "OMe", "count": 2, "distances_Å": {"Si–O": 1.633}, "bond_order": 0.83, "relaxed_force_constant_N_per_m": 462, "ligand's_intrinsic_charge_e": -0.44}, {"ligand": "OSiH3", "count": 1, "distances_Å": {"Si–O": 1.629}, "bond_order": 0.82, "relaxed_force_constant_N_per_m": 462, "ligand's_intrinsic_charge_e": -0.47}], "angles_degrees": {"O–Si–O": [107, 108, 110]}, "centre's_charge_e": {"intrinsic": 1.35, "Bader": 2.46}, "centre's_intrinsic_spin_population": 0.74, "dipole_moment_D": 1.05, "highest_filled_level_eV": -5.82, "orbital_gap_eV": 3.87, "zero_point_energy_kJ_per_mol": 302.8, "entropy_at_298_K_J_per_mol_K": 454, "strongest_harmonic_infrared_bands_[cm⁻¹,km/mol]": [[968, 494], [1090, 479], [1141, 354], [1209, 158], [2227, 204]], "atoms_Å": "Si 0.000 0.000 0.000; C -0.849 -0.923 2.399; O 0.159 -0.359 1.585; H -0.464 -0.974 3.418; H -1.752 -0.309 2.390; H -1.104 -1.935 2.072; C -1.776 1.518 -1.371; O -1.356 0.900 -0.173; H -1.015 2.207 -1.747; H -1.996 0.778 -2.145; H -2.684 2.080 -1.157; Si 2.916 1.022 -0.115; O 1.313 0.860 -0.435; H 3.568 -0.309 -0.043; H 3.517 1.809 -1.218; H 3.114 1.736 1.170"}}, {"species": "OMe", "name": "methoxyl radical", "formula": "CH3O", "smiles": "C[O]", "spin": "doublet", "⟨S²⟩_in_ωB97M-V": 0.754}], "run_times": ["search over shapes, conformers and spins, with the learned potential OrbMol-v2, 3 runs (5 to 21 atoms): 16 to 96 s each on 4 vCPUs (AMD EPYC).", "PBE0-D3(BJ) relaxations and vibrations, in the DFT code, 2 runs (16 to 21 atoms): 174 to 179 s each on 8 vCPUs (AMD EPYC).", "single points in four functionals, with PBE0's charges and bond orders, in the DFT code, 2 runs (16 to 21 atoms): 65 to 121 s each on 8 vCPUs (AMD EPYC).", "PBE0-D3(BJ) relaxations and vibrations, in the DFT code (5 atoms): 26 s on 4 vCPUs (AMD EPYC).", "single points in four functionals, with PBE0's charges and bond orders, in the DFT code (5 atoms): 17 s on 4 vCPUs (AMD EPYC).", "CCSD(T) in a triple-zeta basis, and MP2 in a quadruple-zeta one, in the DFT code (21 atoms): 354 s on 32 vCPUs (AMD EPYC).", "CCSD(T) in a triple-zeta basis, and MP2 in a quadruple-zeta one, in the DFT code (16 atoms): 731 s on 16 vCPUs (AMD EPYC).", "CCSD(T) in a triple-zeta basis, and MP2 in a quadruple-zeta one, in the DFT code (5 atoms): 16 s on 4 vCPUs (AMD EPYC).", "PBE0-D3(BJ) single points of the two unrelaxed fragments, in the DFT code (16 atoms): 7 s on 4 vCPUs (AMD EPYC)."]}